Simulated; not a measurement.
{"formula": "Sn4Te3Se", "space_group": "Cmmm", "property": "surface energy and work function", "of": {"face": "(1 1 0)", "termination": "half a plane of TeSe, with 2 Sn at 1.74 Å beneath it as cut"}, "method": {"name": "r²SCAN+rVV10 on a slab", "program": "dft", "known_error": "In our r²SCAN tests, work functions were 0.2 eV too low on average and up to 0.7 (37 faces of 16 crystals), and five elements' mean surface energies within 21% of measurement; compounds' are untested."}, "notes": ["The surface stress is rough: in our test on one face of a metal, it went from 0.8 to 1.9 N/m with the mesh and the thickness.", "The cut leaves half of one plane on each side, and a face that ends in a whole plane can have very different values.", "The cut breaks 8.9 Sn–Se (3.05 to 3.06 Å) and 8.9 Sn–Te (3.12 Å) bonds per nm², for the two new faces together.", "The slab is bare and stoichiometric. A learned potential (PET-OMat) chose its cut and starting positions, from which r²SCAN+rVV10 relaxed it, with its middle held. A reconstruction may have been missed, and no other thickness was tried.", "The values leave out spin–orbit coupling."], "caution": "Some of these results are doubtful; see the notes after them.", "values": {"surface_energy_J_per_m2": 0.45, "work_function_eV": null, "tensile_surface_stress_averaged_over_directions_N_per_m": 0.2, "outer_atoms_move_out_from_slab_middle_A": {"Se": -0.2, "Te": 0.09}}, "structure": {"cell": {"a": 8.828, "b": 12.493, "c": 4.419}, "sites": [["Sn", "4g", 0.239, 0, 0], ["Sn", "4j", 0, 0.2441, 0.5], ["Te", "2c", 0.5, 0, 0.5], ["Te", "4e", 0.25, 0.25, 0], ["Se", "2d", 0, 0, 0.5]], "relaxed_in": "r²SCAN+rVV10", "starting_structure": "a calculated one from the Alexandria database", "slab": {"atoms": 32, "thickness_A": 14.4, "surface_cell": {"a": 7.65, "b": 8.84, "gamma": 90.0}}}, "ground_state": {"method": "r²SCAN+rVV10", "program": "dft", "energy_above_hull_meV_per_atom": 23, "magnetic_order": "none"}, "notes_on_the_results": {"notes": ["The crystal has next to no gap, but the slab has one of 0.47 eV, and its Fermi level is taken at the middle of that. So its levels are unreliable, and aren't given as values.", "Another cut of this face gives 0.4 J/m², as the mean of its two sides.", "The remaining notes are on the crystal's structure and ground state.", "The ground state's bands, in r²SCAN+rVV10, touch or overlap only slightly, and that functional can close a real gap."]}, "run_times": {"this_property": ["The learned potential PET-OMat, first guess at the structure, which DFT may not use (8 atoms): 7 s on 4 vCPUs (Intel Xeon).", "The learned potential PET-OMat, screening and relaxations of candidate slabs, 3 runs (at most 112 atoms): from 37 s (1 face) to 3.2 min (13 faces) on 16 vCPUs, summing to 4.5 min.", "r²SCAN+rVV10 relaxation in a fixed cell, 6 runs (cell with vacuum): from 36 s (16 atoms, 45 k-points, 4 steps) to 1.9 min (32 atoms, 25 k-points, 5 steps) on 16 vCPUs (Intel Xeon), summing to 6.1 min.", "r²SCAN+rVV10 single point, 10 runs: from 14 s (8 atoms, 960 k-points) to 85 s (16 atoms, 104 k-points, cell with vacuum) on 16 vCPUs, summing to 7.3 min.", "r²SCAN+rVV10 single point with band energies, 5 runs (cell with vacuum): from 29 s to 2.1 min (both of those: 24 atoms, 64 k-points, bands at 13 k-points) on 16 vCPUs, summing to 5.2 min.", "Together these used 6.2 vCPU-hours.", "These runs were for 6 cuts of its faces together."]}}